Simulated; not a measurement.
{"formula": "La2Cu2O5", "space_group": "P4_2/m", "property": "phonon spectrum", "method": {"name": "harmonic phonons by finite displacements in r²SCAN", "program": "The DFT code for the forces and phonopy 4.13 for the interpolation, with our own scripts for the force constants and sums", "known_error": "In our tests of r²SCAN on magnetic insulators, mostly with a U, the highest optical frequency at Γ, without any longitudinal shift, was typically 1% from the measured one and at worst 35% (17 crystals), and the entropy, which lacks the spins' part, up to 22% too low (4)."}, "notes": ["The force constants are from frozen waves at 6 distinct wavevectors, on a superlattice that is at least 11 Å across.", "Its magnetic state has less symmetry than its space group, as has any distortion that comes with it, which can split modes, and where it makes two kinds of one named point, the softer is listed.", "The LO–TO splitting is from Born charges and ε∞ found by perturbation theory with PBEsol+U, on the crystal as relaxed in PBEsol+U, with a U of 7 eV on Cu, so the longitudinal modes and the highest frequency are less sure than the rest.", "The sums over the modes are given whether or not the crystal survives to each temperature, and leave out anharmonicity, thermal expansion and the spins' part.", "An instability between the calculated wavevectors could be missed, as could a weak one to a uniform strain.", "The Debye temperature is that of a Debye spectrum with the same mean frequency, and can lie far from the usual one, which rests on the sound waves.", "The dispersion's lines are in the reciprocal axes of the conventional cell, and run from Γ up to the wave that doubles the primitive cell. A point with * is interpolated, which is least sure for the lowest branches, and can make a real mode imaginary. At ζ = 0 the longitudinal modes have their shift for that direction.", "The remaining notes are on the crystal's structure and ground state.", "r²SCAN can choose the wrong magnetic order, or give one to a crystal that really has none."], "caution": "The crystal's structure or ground state is in some doubt; see the notes after the results.", "structure": {"cell": {"a": 6.639, "c": 5.548}, "sites": [["La", "4j", 0.1085, 0.268, 0], ["Cu", "4j", 0.4133, 0.6815, 0], ["O", "2e", 0, 0, 0.25], ["O", "8k", 0.2154, 0.5935, 0.2423]], "relaxed_in": "r²SCAN", "starting_structure": "a calculated one from the Alexandria database"}, "values": {"has_imaginary_modes": false, "highest_frequency_cm-1": 570, "optical_frequencies_at_gamma_cm-1": [98, 98, 98, 115, 115, 117, 134, 147, 147, 151, 170, 170, 170, 172, 177, 179, 187, 206, 206, 221, 257, 257, 261, 276, 278, 302, 308, 317, 317, 339, 339, 347, 347, 352, 372, 383, 383, 385, 394, 403, 403, 439, 451, 461, 480, 480, 490, 517, 517, 521, 570], "frequencies_at_zone_boundary_cm-1": {"X": [54, 64, 65, 70, 108, 118, 118, 120, 133, 133, 142, 148, 149, 151, 156, 172, 174, 180, 186, 189, 191, 207, 223, 236, 256, 256, 266, 282, 287, 303, 333, 341, 342, 342, 348, 352, 372, 374, 382, 391, 394, 403, 416, 426, 432, 447, 478, 482, 501, 510, 519, 522, 541, 552], "Z": [59, 59, 85, 85, 110, 110, 117, 117, 133, 133, 149, 149, 157, 159, 164, 164, 173, 174, 195, 195, 205, 205, 220, 222, 299, 299, 311, 313, 322, 322, 331, 331, 341, 347, 380, 380, 385, 385, 401, 405, 409, 411, 417, 421, 426, 426, 450, 450, 475, 476, 476, 478, 538, 547], "M": [72, 82, 82, 92, 92, 101, 101, 106, 134, 142, 142, 156, 156, 159, 166, 170, 177, 177, 179, 191, 206, 206, 213, 246, 246, 254, 259, 259, 296, 315, 317, 317, 344, 347, 347, 361, 361, 373, 373, 384, 401, 401, 423, 424, 424, 453, 490, 498, 509, 509, 521, 528, 528, 539], "A": [76, 76, 97, 98, 112, 112, 112, 112, 138, 138, 138, 143, 163, 163, 168, 168, 174, 174, 184, 186, 208, 208, 222, 223, 266, 268, 306, 306, 322, 322, 353, 356, 356, 361, 376, 379, 391, 391, 395, 401, 401, 403, 406, 408, 445, 445, 454, 454, 472, 482, 500, 502, 502, 502], "R": [78, 85, 85, 98, 99, 100, 116, 128, 134, 140, 140, 148, 154, 156, 158, 171, 173, 176, 184, 190, 215, 215, 217, 219, 255, 278, 318, 321, 322, 336, 352, 359, 360, 364, 365, 368, 375, 389, 396, 402, 402, 404, 410, 415, 430, 433, 450, 458, 472, 478, 490, 499, 519, 520]}, "dispersion_cm-1": {"(ζ, 0, 0)": {"ζ = 0": [0, 0, 0, 98, 98, 98, 115, 117, 120, 133, 147, 151, 158, 170, 170, 170, 172, 177, 179, 187, 206, 217, 221, 257, 257, 261, 276, 278, 302, 308, 317, 317, 339, 346, 347, 352, 372, 379, 383, 385, 394, 402, 403, 439, 451, 461, 465, 480, 490, 504, 517, 521, 523, 570], "ζ = 1/4*": [30, 36, 70, 85, 88, 105, 110, 119, 133, 141, 145, 150, 150, 155, 166, 171, 175, 178, 184, 186, 200, 210, 230, 242, 258, 261, 268, 275, 289, 301, 330, 338, 340, 347, 348, 350, 373, 377, 381, 386, 392, 403, 411, 435, 436, 453, 473, 482, 495, 513, 518, 522, 523, 565], "ζ = 1/2": [54, 64, 65, 70, 108, 118, 118, 120, 133, 133, 142, 148, 149, 151, 156, 172, 174, 180, 186, 189, 191, 207, 223, 236, 256, 256, 266, 282, 287, 303, 333, 341, 342, 342, 348, 352, 372, 374, 382, 391, 394, 403, 416, 426, 432, 447, 478, 482, 501, 510, 519, 522, 541, 552]}, "(ζ, ζ, 0)": {"ζ = 0": [0, 0, 0, 98, 98, 98, 115, 117, 120, 133, 147, 151, 158, 170, 170, 170, 172, 177, 179, 187, 206, 217, 221, 257, 257, 261, 276, 278, 302, 308, 317, 317, 339, 346, 347, 352, 372, 379, 383, 385, 394, 402, 403, 439, 451, 461, 465, 480, 490, 504, 517, 521, 523, 570], "ζ = 1/4*": [43, 49, 83, 88, 95, 99, 109, 118, 134, 137, 141, 148, 154, 161, 164, 173, 173, 176, 185, 186, 198, 212, 228, 234, 255, 260, 264, 277, 295, 304, 315, 338, 343, 347, 351, 355, 368, 372, 384, 386, 395, 408, 415, 421, 433, 455, 476, 488, 502, 509, 520, 523, 525, 559], "ζ = 1/2": [72, 82, 82, 92, 92, 101, 101, 106, 134, 142, 142, 156, 156, 159, 166, 170, 177, 177, 179, 191, 206, 206, 213, 246, 246, 254, 259, 259, 296, 315, 317, 317, 344, 347, 347, 361, 361, 373, 373, 384, 401, 401, 423, 424, 424, 453, 490, 498, 509, 509, 521, 528, 528, 539]}, "(0, 0, ζ)": {"ζ = 0": [0, 0, 0, 98, 98, 98, 115, 115, 117, 144, 147, 147, 151, 170, 170, 170, 172, 177, 179, 187, 206, 206, 221, 257, 257, 261, 278, 280, 308, 317, 317, 327, 339, 339, 347, 347, 352, 383, 383, 385, 394, 401, 403, 403, 451, 461, 480, 480, 490, 515, 517, 517, 521, 570], "ζ = 1/4*": [35, 35, 92, 96, 96, 106, 115, 118, 118, 146, 146, 146, 151, 154, 171, 174, 174, 175, 188, 192, 197, 197, 214, 252, 281, 281, 293, 300, 320, 320, 323, 336, 336, 346, 359, 359, 364, 381, 383, 383, 397, 410, 410, 417, 440, 450, 467, 471, 471, 498, 498, 510, 524, 562], "ζ = 1/2": [59, 59, 85, 85, 110, 110, 117, 117, 133, 133, 149, 149, 157, 159, 164, 164, 173, 174, 195, 195, 205, 205, 220, 222, 299, 299, 311, 313, 322, 322, 331, 331, 341, 347, 380, 380, 385, 385, 401, 405, 409, 411, 417, 421, 426, 426, 450, 450, 475, 476, 476, 478, 538, 547]}}, "density_of_states": {"bin_width_cm-1": 40, "percent_of_modes": [0, 4, 10, 12, 13, 5, 5, 5, 11, 11, 8, 6, 7, 3, 0]}, "mean_frequency_cm-1": 286, "mean_frequency_by_element_cm-1": {"La": 139, "Cu": 209, "O": 375}, "debye_temperature_of_the_mean_frequency_K": 548, "widest_gap_cm-1": 0, "zero_point_energy_meV_per_atom": 53.1, "vibrational_free_energy_meV_per_atom": {"50 K": 53, "100 K": 51, "200 K": 40, "298 K": 20, "600 K": -78, "1000 K": -267}, "vibrational_entropy_J_per_K_mol_atoms": {"50 K": 1.5, "100 K": 5.9, "200 K": 15.3, "298 K": 22.9, "600 K": 38.7, "1000 K": 51.1}, "isochoric_heat_capacity_J_per_K_mol_atoms": {"50 K": 3.6, "100 K": 9.5, "200 K": 17.4, "298 K": 20.9, "600 K": 23.8, "1000 K": 24.5}, "isochoric_specific_heat_at_298_K_J_per_g_K": 0.387, "mean_on_site_force_constant_N_per_m": {"La": 193, "Cu": 201, "O": 143}, "rms_displacement_along_one_axis_at_298_K_Å": {"La": 0.071, "Cu": 0.073, "O": 0.083}, "rms_displacement_along_one_axis_at_0_K_Å": {"La": 0.032, "Cu": 0.04, "O": 0.057}, "rms_displacement_by_axis_at_298_K_Å": {"La": {"c": 0.071, "perpendicular to c": 0.071}, "Cu": {"c": 0.067, "perpendicular to c": 0.076}, "O": {"c": 0.076, "perpendicular to c": 0.087}}}, "ground_state": {"method": "r²SCAN", "program": "dft", "energy_above_hull_meV_per_atom": 25, "magnetic_order": "antiferromagnetic"}, "notes_on_the_results": {"notes": ["The optical frequencies at Γ are without the shift of the longitudinal modes, which takes none above the highest.", "The zone's boundary is listed only where a wave doubles the cell. The softest mode there has 79% of its kinetic energy on La and 11% on O, and moves the atoms mostly along c.", "The spectrum has no gap wider than 6 cm⁻¹.", "The forces are those of its calculated antiferromagnetic order at 0 K.", "The remaining notes are on the crystal's structure and ground state.", "Another structure of this formula, a measured one (COD 2005541) in space group Pbam, lies 10 meV per atom below the crystal.", "Without a U, the gap in r²SCAN of a compound with moments on an open d shell can be several times too narrow."]}, "run_times": {"this_property": ["r²SCAN single point, 127 runs (spin-polarised): from 30 s (36 atoms, 4×4×4 k-mesh) to 2.2 min (72 atoms, 32 k-points) on 16 vCPUs (AMD EPYC), summing to 3.0 h.", "PBEsol+U single point, 2 runs (36 atoms, 3×3×3 k-mesh, spin-polarised): 20 to 22 s each on 4 vCPUs (AMD EPYC).", "PBEsol+U single point (36 atoms, 96 k-points, spin-polarised): 27 s on 16 vCPUs (AMD EPYC).", "PBEsol+U search for the lowest filling of the orbitals (36 atoms, 2×2×2 k-mesh, spin-polarised, light settings): 20 s on 4 vCPUs (AMD EPYC).", "PBEsol+U relaxation (36 atoms, 3×3×3 k-mesh, spin-polarised, 6 steps): 25 s on 16 vCPUs (AMD EPYC).", "PBEsol+U single point with band energies, 2 runs (36 atoms, 96 k-points, spin-polarised): 32 s (bands at 13 k-points) and 63 s (bands at 45 k-points) on 16 vCPUs (AMD EPYC).", "PBEsol+U DFPT permittivity and Born charges with their ground state (36 atoms, 4×4×4 k-mesh, further k-points of its own for the field's response, spin-polarised): 2.5 min on 16 vCPUs (AMD EPYC).", "phonopy, phonon spectrum and thermal properties from given force constants (18 atoms): 3 s on 4 vCPUs (AMD EPYC).", "phonopy, phonon density of states from given force constants (18 atoms): 2 s on 4 vCPUs (AMD EPYC).", "phonopy, phonon dispersion from given force constants (18 atoms): 2 s on 4 vCPUs (AMD EPYC).", "Together these used 49 vCPU-hours."]}}